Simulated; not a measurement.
{"formula": "MgTiRhAl", "space_group": "F-43m", "property": "relaxed structure and formation energy", "method": {"name": "r²SCAN", "program": "dft", "known_error": "On alloys and other crystals with few anions or none in our tests, it missed measured formation enthalpies by 0.05 eV per atom and volumes by 1.5% on average. Its competing phases and elements may have used one too. Put on one zero, their energies agreed within 0.13 meV per atom in nine of ten, but about one magnetic run in fifty ended in another state."}, "notes": ["A learned potential took the relaxation's first steps, and DFT finished it. No distortion of lower symmetry was looked for, except any that an order of spins or orbitals brings, so the crystal may be unstable against one.", "The hull is built from a list of measured and predicted phases of these elements, in the same method. Most of those were relaxed by a learned potential and then loosely by DFT, which in a few left the potential's cell as it was.", "In our tests the cohesive energies of 22 transition metals missed by 0.4 eV per atom on average, and a compound carries its elements' errors in proportion.", "The formation energy is relative to hcp Mg, ω-Ti (lower in r²SCAN than its usual form), fcc Rh and fcc Al.", "Our list of phases has no other structure of this formula, so none was compared.", "In an intermetallic compound, boride, carbide or silicide of a transition metal, the gap in r²SCAN can be too wide as well as too narrow."], "values": {"formation_energy_eV_per_atom": -0.609, "energy_above_hull_meV_per_atom": 64, "cohesive_energy_eV_per_atom": 4.47, "band_gap_eV": 0.87, "gap_is_direct": false, "least_direct_gap_eV": 1.5, "density_g_per_cm3": 5.56, "volume_Å3_per_atom": 15.09, "magnetic_order": "none", "dimensions_of_bonding": 3, "is_polar": false, "nearest_neighbours_Å": {"Mg–Al": 2.7, "Mg–Ti": 2.7, "Ti–Rh": 2.7}, "neighbours": {"Mg": "4 Ti at 2.70 Å, 4 Al at 2.70 Å and 6 Rh at 3.11 Å", "Ti": "4 Rh at 2.70 Å, 4 Mg at 2.70 Å and 6 Al at 3.11 Å", "Rh": "4 Ti at 2.70 Å, 4 Al at 2.70 Å and 6 Mg at 3.11 Å", "Al": "4 Mg at 2.70 Å, 4 Rh at 2.70 Å and 6 Ti at 3.11 Å"}, "lowest_mixture_of_other_formulas": [{"formula": "Ti13Rh8Al9", "space_group": "R3m", "share_of_atoms": 0.568, "formation_energy_eV_per_atom": -0.801, "structure_is_by_analogy": true}, {"formula": "Mg", "share_of_atoms": 0.235}, {"formula": "MgRh6Al5", "space_group": "Immm", "share_of_atoms": 0.182, "formation_energy_eV_per_atom": -1.107, "structure_is_from": "Alexandria"}, {"formula": "Rh2TiAl", "space_group": "I4/mmm", "share_of_atoms": 0.015, "formation_energy_eV_per_atom": -1.077, "structure_is_from": "OQMD"}], "energy_above_that_mixture_meV_per_atom": 64}, "structure": {"cell": {"a": 6.227}, "sites": [["Mg", "4a", 0, 0, 0], ["Ti", "4c", 0.25, 0.25, 0.25], ["Rh", "4b", 0.5, 0.5, 0.5], ["Al", "4d", 0.75, 0.75, 0.75]], "relaxed_in": "r²SCAN", "before_relaxation": {"source": "a calculated one from the Open Quantum Materials Database", "space_group": "F-43m", "cell": {"a": 6.255}, "sites": [["Mg", "4a", 0, 0, 0], ["Ti", "4c", 0.25, 0.25, 0.25], ["Rh", "4b", 0.5, 0.5, 0.5], ["Al", "4d", 0.75, 0.75, 0.75]]}}, "notes_on_the_results": {"notes": ["No moments survive from a start with parallel spins.", "The band gap is indirect, from L to X. The least direct gap lies at L."]}, "run_times": {"relaxation_and_ground_state": ["The learned potential PET-MAD, first guess at the structure, which DFT may not use (4 atoms): 14 s on 4 vCPUs (AMD EPYC).", "r²SCAN single point, 3 runs (4 atoms): from 5 s (5×5×5 k-mesh, spin-polarised) to 7 s (9×9×9 k-mesh) on 4 vCPUs (AMD EPYC), summing to 17 s.", "r²SCAN relaxation (4 atoms, 7×7×7 k-mesh, 5 steps): 8 s on 4 vCPUs (AMD EPYC).", "r²SCAN single point with band energies, 2 runs (4 atoms, 7×7×7 k-mesh): 6 s (bands at 13 k-points) and 7 s (bands at 74 k-points) on 4 vCPUs (AMD EPYC).", "Together these used 3.5 vCPU-minutes."]}}